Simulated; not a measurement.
{"formula": "Li3SbO3", "space_group": "I-43m", "property": "band gap under pressure", "method": {"name": "r²SCAN, from cells of slightly less and more volume with the shape and atoms relaxed, at 0 K", "program": "dft", "known_error": "In our tests of r²SCAN on nine mostly stiff crystals without moments, the gap's dE/d ln V was on average 1.0 eV from the measured one and its dE/dP 7 meV per GPa, though a soft crystal's error per GPa can be many times that."}, "notes": ["The slopes leave out spin–orbit coupling, which can change them.", "The remaining notes are on the crystal's structure and ground state.", "The gap in r²SCAN is typically 20 to 30% too narrow, by our tests.", "With spin–orbit coupling a gap in r²SCAN is usually too narrow, so it needn't be nearer the real one than the gap without."], "caution": "Some of these results are doubtful; see the notes after them.", "structure": {"cell": {"a": 8.576}, "sites": [["Li", "24g", 0.1226, 0.1226, 0.4118], ["Sb", "8c", 0.3594, 0.3594, 0.3594], ["O", "24g", 0.1289, 0.1289, 0.6332]], "relaxed_in": "r²SCAN", "starting_structure": "a calculated one from the Materials Project"}, "values": {"gap_slope_with_pressure_meV_per_GPa": -1.3, "gap_slope_with_log_volume_eV": 0.08, "least_direct_gap_slope_with_log_volume_eV": -0.1, "hydrostatic_bulk_modulus_GPa": 59.0}, "ground_state": {"method": "r²SCAN", "program": "dft", "energy_above_hull_meV_per_atom": 34, "band_gap_eV": 3.31, "band_gap_with_spin_orbit_eV": 3.19, "magnetic_order": "none"}, "notes_on_the_results": {"notes": ["With 2% less and more volume (steps of 0.02 in ln V), and the shape and atoms relaxed, the pressure changes by +1.25 and −1.11 GPa, which is a bulk modulus of 59.0 GPa.", "The r²SCAN gap changes by +1 meV when squeezed and by +4 meV when stretched, so dE/d ln V is 0.08 eV and dE/dP is −1.3 meV per GPa. The two sides differ, so that slope is rough.", "The least direct gap changes by +5 meV when squeezed and by +1 meV when stretched, so its dE/d ln V is −0.10 eV and its dE/dP is 1.6 meV per GPa. The two sides differ, so that slope is rough.", "A slope of under 1 eV in the volume is within the method's error, so even its sign is unsure."]}, "run_times": {"this_property": ["r²SCAN relaxation in a fixed cell, 3 runs (28 atoms, 5×5×5 k-mesh): from 8 s to 19 s (both of those: 5 steps) on 16 vCPUs, summing to 40 s.", "r²SCAN single point with band energies, 3 runs (28 atoms, 3×3×3 k-mesh, bands at 9 k-points): 6 s each on 4 vCPUs (AMD EPYC), summing to 18 s.", "Together these used 12 vCPU-minutes."]}}